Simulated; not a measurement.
{"formula": "Cd2(SO4)(OH)2", "space_group": "C2/c", "property": "point defect", "of": {"defect": "Mg on Cd's site"}, "method": {"name": "HSE06 supercell at one k-point, with the atoms held where r²SCAN left them after a search in PBEsol, and corrected for its size", "program": "VASP 6.6.1, with our DFT code for the band gap and the permittivities, and pydefect 0.10.1 for the correction"}, "notes": ["Charges from +2 to −2 were calculated, in a supercell of 88 atoms whose images lie 10.1 Å apart. There, at one mean-value k-point, away from Γ, VASP relaxed 17 defect structures with PBEsol, and then, with r²SCAN, the best at each charge that the defect held. A relaxation stops, often at its first step in the second functional, once it is predicted to gain under 4 meV more in the first or 8 meV in the second, and that gain is counted. One that runs out of steps may have up to 50 meV left. The size correction (after Kumagai and Oba) uses a static permittivity of 7.0 to 8.1 by axis.", "An electron that might trap itself beside it wasn't sought.", "The remaining notes are on the crystal's structure and ground state.", "The gap in r²SCAN is typically 20 to 30% too narrow, by our tests."], "caution": "Some of these results are doubtful; see the notes after them.", "values": {"stable_charges": null, "transition_levels": null}, "structure": {"cell": {"a": 11.602, "b": 7.753, "c": 6.485, "beta": 116.74}, "sites": [["Cd", "8f", 0.2487, 0.0974, 0.1866], ["H", "8f", 0.0904, 0.1398, 0.6931], ["S", "4e", 0, 0.3132, 0.25], ["O", "8f", 0.0417, 0.2056, 0.108], ["O", "8f", 0.1093, 0.4248, 0.4058], ["O", "8f", 0.1816, 0.1335, 0.7995]], "relaxed_in": "r²SCAN", "starting_structure": "a calculated one from the Materials Project"}, "ground_state": {"method": "r²SCAN", "program": "our DFT code", "energy_above_hull_meV_per_atom": 0, "magnetic_order": "none"}, "notes_on_the_results": {"notes": ["VASP then ran HSE06 on two of the defect's structures and on the perfect cell, with the atoms held. Those are the states that were stable in r²SCAN or might become so, and the hybrid hasn't tested any other charge. The valence-band top is the perfect cell's highest level, moved by r²SCAN's step from its k-point to the true top, and the gap of 4.6 eV is HSE06's by our DFT code.", "Its levels in HSE06 aren't settled, since the study in r²SCAN, with self-interaction taken out, traps a hole on it, and the hybrid binds it less than that study does, and by under 0.6 eV if at all, on a structure from that study.", "Counting from the valence-band top, the study from r²SCAN's energies, in the same gap, has (+1/0) at 0.73 eV. That study's energy at a charge of +1 isn't plain r²SCAN's, whose self-interaction tends to spread a carrier. The trapped hole's energy is taken from its orbital, as calculated in the same structure without that carrier. Not all of that study's levels are settled.", "These further numbers aren't settled. By HSE06's own states, at +1 and 0, (+1/0) lies 0.21 eV inside the valence band, and the charge is 0 throughout the gap."], "on_the_method": {"known_error": "This sort of defect wasn't checked systematically, but donors' levels deeper than 0.1 eV were 0.3 eV from measured ones on average, and anion vacancies' 0.5 eV."}}, "run_times": {"this_property": ["Our DFT code, r²SCAN single point (22 atoms, 36 k-points): 15 s on 4 vCPUs (Intel Xeon).", "Our DFT code, HSE06 single point with band energies (22 atoms, 3×3×3 k-mesh, bands at 1 k-point): 52 s on 16 vCPUs (AMD EPYC).", "Our DFT code, r²SCAN single point with band energies (22 atoms, 75 k-points, bands at 4 k-points): 21 s on 4 vCPUs (Intel Xeon).", "Our DFT code, r²SCAN DFPT Γ-point phonons, permittivity and Born charges with their ground state (22 atoms, 36 k-points, further k-points of its own for the field's response): 46 s on 16 vCPUs (AMD EPYC).", "pydefect, finite-size charge corrections, 22 runs: 2 to 3 s each on 4 vCPUs, summing to 47 s.", "Its runs, timed or not, include those on the perfect crystal, and the semilocal search for the defect's structures."]}}